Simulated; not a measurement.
{"formula": "SrCa(O2)2", "space_group": "C2", "property": "surface energy and band edges", "of": {"face": "(1 0 -2)", "termination": "O, with O at 0.14 Å and SrCa at 0.32 Å beneath it as cut"}, "method": {"name": "r²SCAN on a slab, with HSE06 for the band edges that are marked so", "program": "dft", "known_error": "In our tests on ten faces, ionisation energies were on average 0.4 eV off in HSE06 and 0.8 in r²SCAN, and up to 1.1 and 1.7 too low (MgO), and seven faces' affinities 0.3 and 0.4 eV off on average, and up to 0.9 and 1.2; the surface energy is untested."}, "notes": ["The band edges given are the crystal's own.", "Broken O–O bonds may be left dangling, and a face that rebonds can have a far lower energy and other band edges.", "The surface stress is rough: in our test on one face of a metal, it went from 0.8 to 1.9 N/m with the mesh and the thickness.", "The cut breaks 8.7 Ca–O (2.38 to 2.46 Å), 8.7 Sr–O (2.51 to 2.55 Å) and 4.3 O–O (1.49 Å) bonds per nm², for the two new faces together.", "The slab is bare and stoichiometric. A learned potential (PET-OMat) chose its cut and starting positions, from which r²SCAN relaxed it, with its middle held. A reconstruction may have been missed.", "The remaining notes are on the crystal's structure and ground state.", "The gap in r²SCAN is typically 20 to 30% too narrow, by our tests."], "caution": "Some of these results are doubtful; see the notes after them.", "values": {"surface_energy_J_per_m2": 1.36, "ionisation_energy_eV": 5.18, "electron_affinity_eV": 1.6, "ionisation_energy_hse06_eV": 5.69, "electron_affinity_hse06_eV": 0.59, "work_function_eV": 5.05, "gap_at_face_eV": 0.0, "tensile_surface_stress_averaged_over_directions_N_per_m": -0.5, "outer_atoms_move_out_from_slab_middle_A": {"O": -0.15}}, "structure": {"cell": {"a": 7.008, "b": 3.729, "c": 7.229, "beta": 118.41}, "sites": [["Sr", "2a", 0, 0, 0], ["Ca", "2b", 0, 0.2978, 0.5], ["O", "4c", 0.2298, -0.0021, 0.8198], ["O", "4c", 0.2502, 0.7995, 0.6507]], "relaxed_in": "r²SCAN", "starting_structure": "a calculated one from the Open Quantum Materials Database", "slab": {"atoms": 54, "thickness_A": 16.2, "surface_cell": {"a": 3.73, "b": 12.34, "gamma": 90.0}}}, "ground_state": {"method": "r²SCAN", "program": "dft", "energy_above_hull_meV_per_atom": 18, "magnetic_order": "none"}, "notes_on_the_results": {"notes": ["The face has states of its own at the Fermi level. Moments or a larger reconstruction could open a gap and lower the energy.", "HSE06 was run on a mesh that is coarse for a slab with no gap, so its band edges are less sure."]}, "run_times": {"this_property": ["The learned potential PET-OMat, first guess at the structure, which DFT may not use (6 atoms): 8 s on 4 vCPUs (AMD EPYC).", "The learned potential PET-OMat, screening and relaxations of candidate slabs, 4 runs (at most 128 atoms): from 66 s (1 face) to 4.5 min (15 faces) on 16 vCPUs (AMD EPYC), summing to 8.5 min.", "r²SCAN relaxation in a fixed cell (30 atoms, 15 k-points, cell with vacuum, 4 steps): 51 s on 4 vCPUs (Intel Xeon 6975P-C).", "r²SCAN single point, 3 runs: from 13 s (6 atoms, 144 k-points) to 25 s (30 atoms, 18 k-points, cell with vacuum) on 4 vCPUs, summing to 52 s.", "r²SCAN relaxation in a fixed cell, 8 runs (cell with vacuum): from 20 s (30 atoms, 15 k-points, 6 steps) to 68 s (54 atoms, 30 k-points, 5 steps) on 16 vCPUs (AMD EPYC), summing to 4.3 min.", "r²SCAN single point, 8 runs: from 15 s (36 atoms, 12 k-points, cell with vacuum) to 91 s (54 atoms, 75 k-points, cell with vacuum) on 16 vCPUs (AMD EPYC), summing to 4.6 min.", "r²SCAN single point, 6 runs: from 10 s (6 atoms, 144 k-points) to 39 s (30 atoms, 18 k-points, cell with vacuum) on 4 vCPUs (AMD EPYC), summing to 2.6 min.", "r²SCAN single point with band energies, 4 runs (cell with vacuum): from 51 s (42 atoms, 18 k-points, bands at 26 k-points) to 2.1 min (54 atoms, 75 k-points, bands at 21 k-points) on 16 vCPUs (AMD EPYC), summing to 4.8 min.", "r²SCAN single point with band energies, 2 runs (6 atoms, bands at 1 k-point): 5 s (64 k-points) and 6 s (98 k-points) on 4 vCPUs (AMD EPYC).", "HSE06 single point with band energies (6 atoms, 64 k-points, bands at 2 k-points): 8 s on 16 vCPUs (AMD EPYC).", "HSE06 single point, 4 runs (cell with vacuum): from 43 s (30 atoms, 8 k-points) to 2.2 min (36 atoms, 12 k-points) on 16 vCPUs (AMD EPYC), summing to 4.5 min.", "Together these used 7.4 vCPU-hours.", "These runs were for 5 cuts of its faces together."]}}